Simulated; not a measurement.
{"formula": "Cu3PSe4", "space_group": "Pmn2_1", "property": "refractive index and optical absorption", "method": {"name": "r²SCAN by independent particles, moved to HSE06's gap, without excitons, local fields, phonons or spin–orbit coupling", "program": "dft", "known_error": "In our tests on 54 crystals with direct gaps over 1.2 eV, it missed the refractive index measured below the gap by 3% on average, while Abbe numbers were about a quarter too high, and absorption near the edge was often only half the measured."}, "notes": ["The onsets share the error of HSE06's gap. In our tests on 80 compounds of Cu or Ag, HSE06 missed the measured gap by 0.35 eV on average, and was usually too narrow.", "The remaining notes are on the crystal's structure and ground state.", "r²SCAN puts Cu's and Ag's filled d levels too high, so such a compound's gap is typically 0.6 to 1.1 eV too narrow, and can close."], "caution": "Some of these results are doubtful; see the notes after them.", "values": {"refractive_index_at_long_wavelengths": 3.22, "electronic_permittivity": 10.4, "refractive_index_at_589_nm": 3.48, "refractive_index_at_589_nm_by_polarisation": {"along a": 3.16, "along b": 3.44, "along c": 3.83}, "birefringence_at_long_wavelengths": 0.057, "birefringence_at_589_nm": 0.664, "abbe_number": null, "onset_of_direct_absorption_at_1_per_μm_eV": 1.13, "onset_above_band_gap_eV": 0.07, "onset_of_direct_absorption_at_10_per_μm_eV": 1.71, "direct_absorption_at_589_nm_per_μm": 13, "efficiency_of_an_ideal_solar_cell_0.5_μm_thick_by_direct_absorption_percent": 30.5}, "structure": {"cell": {"a": 7.675, "b": 6.667, "c": 6.377}, "sites": [["Cu", "2a", 0, 0.1538, 0], ["Cu", "4b", 0.2465, 0.3242, 0.4897], ["P", "2a", 0, 0.8275, 0.4989], ["Se", "2a", 0, 0.1453, 0.6231], ["Se", "2a", 0, 0.8214, 0.1424], ["Se", "4b", 0.2427, 0.6639, 0.6168]], "relaxed_in": "r²SCAN", "starting_structure": "a measured one from the Crystallography Open Database"}, "measured": ["The measured optical gap is 1.4 eV, at room temperature, by diffuse reflectance, on a powder, taken here to be of the form with space group Pmn2_1 (Foster et al., arXiv:1209.5780, 2012).", "A measured optical gap includes the effect of vibrations, which usually narrow it, by as much as 1 eV in the widest gaps. The exciton's binding lowers it too, and only some calculations include that. It can lie above a calculated one where the gap is indirect or forbidden, or where it is read from a Tauc plot, which depends on the kind of transition that is assumed."], "ground_state": {"method": "r²SCAN", "program": "dft", "energy_above_hull_meV_per_atom": 0, "magnetic_order": "none"}, "notes_on_the_results": {"notes": ["Every transition is moved up by 0.73 eV, which makes the least direct gap 1.07 eV, as in HSE06. That is also its band gap.", "The transition across r²SCAN's least direct gap, at Γ, is allowed: its Kane energy 2|p|²/m is 1.3 eV, as a mean over polarisations (4.0 along a, 0.00 along b and 0.00 along c). Another strong transition lies only 0.09 eV higher, and isn't counted.", "Some polarisation reaches 1 per μm at 1.08 eV, and at 1.26 eV all of them do, a spread of 0.18 eV. By axis, it is first reached at 1.08 eV along a, 1.17 eV along b and 1.26 eV along c.", "Up to 8 eV, the mean ε₂, smoothed, has peaks of 14 at 3.5 eV and 9.4 at 6.7 eV.", "Light of 589 nm lies above the direct gap, so the index there is the real part of a complex one, which we haven't tested and which can change fast with the wavelength. The mean index rises by 0.0761 from 656 to 486 nm, for an Abbe number of 32.7, which doesn't count, since the crystal absorbs at or near those wavelengths.", "Sunlight (AM1.5G) offers 45.0 mA/cm² above the band gap of 1.07 eV, of which a film 500 nm thick on a mirror, with no reflection at its front, absorbs 42.8. With only the radiative loss of a perfect absorber with that gap, a film's efficiency would be 30.5%. That is as uncertain as the absorption near the edge.", "The shift exceeds the gap that it corrects, so the strength of the absorption near the edge is uncertain. Local fields, which are strong in a molecule or a molecular ion, would lower the index most along its bonds, and can halve the birefringence."]}, "run_times": {"this_property": ["HSE06 single point with band energies (16 atoms, 54 k-points, bands at 3 k-points): 9.8 min on 16 vCPUs (Intel Xeon).", "r²SCAN single point with independent-particle optics, 2 runs (16 atoms, 96 k-points): 80 s (1 k-point for the optics, 20 empty bands) and 27 min (63 empty bands) on 4 vCPUs (Intel Xeon).", "Together these used 4.5 vCPU-hours."]}}